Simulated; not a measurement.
{"formula": "CaBiInCl6", "space_group": "P-31c", "property": "band gap", "method": {"name": "HSE06, without phonons or spin–orbit coupling, but for the values that name the coupling", "program": "dft", "known_error": "In our tests on 56 compounds of Tl, Pb or Bi, HSE06 without spin–orbit coupling missed the measured gap by 0.5 eV on average, and was usually too wide."}, "notes": ["HSE06's band edges were sought on its k-mesh, at points where the ground state's bands lie at or near their edges, and where its own levels pointed to a narrower gap. So a place that symmetry doesn't fix is usually taken from those bands, and is only rough.", "The change that spin–orbit coupling makes to the gap is from HSE06 made self-consistent with it.", "In our tests on 16 gaps under 4 eV, HSE06 with the coupling was 0.2 eV narrower than measured on average, and it can be 1 eV narrower in an ionic crystal.", "Coordinates of k are in the reciprocal axes of the conventional cell."], "structure": {"cell": {"a": 7.107, "c": 12.985}, "sites": [["Ca", "2c", "1/3", "2/3", 0.25], ["Bi", "2d", "2/3", "1/3", 0.25], ["In", "2b", 0, 0, 0], ["Cl", "12i", 0.0013, 0.3703, 0.6314]], "relaxed_in": "r²SCAN+rVV10", "starting_structure": "a calculated one from the Alexandria database"}, "values": {"band_gap_eV": 3.7, "gap_type": "indirect", "valence_top_at": "Γ", "conduction_bottom_at": "near k = (0.54, −0.26, 0.18)", "least_direct_gap_eV": 3.73, "least_direct_gap_at": "Γ", "band_gap_with_spin_orbit_eV": 2.56, "gap_type_with_spin_orbit": "direct, or nearly so", "least_direct_gap_with_spin_orbit_eV": 2.56}, "ground_state": {"method": "r²SCAN+rVV10", "program": "dft", "energy_above_hull_meV_per_atom": 84, "band_gap_eV": 3.21, "band_gap_with_spin_orbit_eV": 2.1, "magnetic_order": "none"}, "run_times": {"this_property": ["HSE06 single point with band energies, 2 runs (18 atoms, 12 k-points): 12 s (bands at 1 k-point) and 26 s (bands at 6 k-points) on 16 vCPUs (AMD EPYC).", "HSE06+SOC single point with band energies (18 atoms, 12 k-points, bands at 1 k-point): 2.4 min on 32 vCPUs (Intel Xeon).", "Together these used 88 vCPU-minutes."]}}